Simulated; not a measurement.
{"formula": "Ba2SmInTe5", "space_group": "Cmc2_1", "property": "relaxed structure and ground state", "method": {"name": "revPBE+D3", "program": "our DFT code", "in_general": "The crystal is relaxed with density functional theory in our DFT code, a plane-wave PAW code, using revPBE+D3, with spin. That is revPBE, a GGA functional, with the D3(BJ) correction for dispersion forces. DFT starts from a learned potential's guess (PET-MAD or PET-OMat) where that lies near the starting structure, and from the starting structure too where the guess goes far. A few collinear magnetic orders are tried wherever a moment survives, and the relaxation keeps the starting symmetry unless such an order lowers it. All this is at 0 K, for perfectly ordered crystals, without zero-point energy, spin–orbit coupling or a Hubbard U.", "caveats": ["Sm's empty 4f level may really lie below the conduction band, and narrow the gap.", "Holding 4f in the core can leave false steps in formation energy against La and Lu, which keep it in the valence. We haven't measured them in revPBE+D3. A frozen 4f shell overstates the lanthanides' contraction. In our r²SCAN tests against measured cells, insulators' volumes were typically 2% too large with Pr or Nd and 1 to 2% too small with Dy to Tm, against 0.5% too large with Y, La or Lu.", "Spin–orbit coupling, which is left out, may narrow this gap. In our tests on 257 tellurides, pooled over methods from PBE and r²SCAN to hybrids and G₀W₀, it took 0.2 eV off the gap in the median, and up to 0.6.", "Our PAW files hold the 4f electrons of Sm in the core, as those of a trivalent ion, so its 4f moments and levels are left out unless a method treats that shell by name."]}, "notes": ["Sm is calculated as trivalent, with its 4f electrons held in the core, so their moment and levels are left out. Its PAW file is pslibrary's, regenerated by Quantum ESPRESSO 7.5's atomic code with an added f projector that was set by agreement with VASP."], "values": {"volume_Å3_per_atom": 35.21, "density_g_per_cm3": 6.17, "formation_energy_eV_per_atom": -1.309, "band_gap_eV": 0.66, "least_direct_gap_eV": 0.66, "magnetic_order_without_4f_moments": "none"}, "structure": {"cell": {"a": 4.536, "b": 19.972, "c": 13.992}, "sites": [["Ba", "4a", 0, 0.1191, 0], ["Ba", "4a", 0, 0.1289, 0.3662], ["Sm", "4a", 0, 0.209, 0.6673], ["In", "4a", 0, 0.4454, 0.2482], ["Te", "4a", 0, 0.0463, 0.6281], ["Te", "4a", 0, 0.2931, 0.0188], ["Te", "4a", 0, 0.3094, 0.3247], ["Te", "4a", 0, 0.3605, 0.6815], ["Te", "4a", 0, 0.4951, 0.9257]], "relaxed_in": "revPBE+D3", "starting_structure": "a measured one from the Crystallography Open Database", "before_relaxation": {"space_group": "Cmc2_1", "cell": {"a": 4.535, "b": 20.151, "c": 14.086}, "sites": [["Ba", "4a", 0, 0.1184, 0], ["Ba", "4a", 0, 0.1293, 0.3657], ["Sm", "4a", 0, 0.2089, 0.6646], ["In", "4a", 0, 0.444, 0.2475], ["Te", "4a", 0, 0.0476, 0.631], ["Te", "4a", 0, 0.2924, 0.0178], ["Te", "4a", 0, 0.3107, 0.3205], ["Te", "4a", 0, 0.3584, 0.6809], ["Te", "4a", 0, 0.496, 0.9199]]}}, "measured": ["Measured at 153 K: a = 4.535 Å, b = 20.151 Å and c = 14.086 Å (Yin et al., Inorganic Chemistry, 2012; COD 4330902). The relaxed volume is 1.5% smaller. In the measured cell, the relaxed fractional coordinates put every atom within 0.07 Å of its measured place."], "notes_on_the_results": {"notes": ["Relaxed Ba₂SmInTe₅: space group Cmc2_1, 18 atoms in the primitive cell, 35.21 Å³ per atom, 6.17 g/cm³", "Neighbours: Ba1 and Ba2 have 8 Te at 3.43 to 4.02 Å. Sm has 6 Te at 3.03 to 3.30 Å [SmTe₆ octahedron, angles 83 to 95°]. In has 4 Te (1 at 2.75, 2 at 2.83 and 1 at 2.92 Å) [InTe₄, with angles of 94, 106, 107 and 121°]. Te1 has 2 In at 2.83 Å (107° apart), 1 Sm at 3.30 Å and 2 Ba at 3.76 and 4.02 Å. Te2 has 2 Sm at 3.08 Å (95° apart) and 3 Ba (2 at 3.48 and 1 at 3.49 Å). Te3 has 1 In at 2.92 Å, 2 Sm at 3.18 Å and 3 Ba (2 at 3.63 and 1 at 3.65 Å). Te4 has 1 Sm at 3.03 Å and 4 Ba (2 at 3.43 and 2 at 3.45 Å). Te5 has 1 In at 2.75 Å and 4 Ba (2 at 3.46 and 2 at 3.52 Å). The shortest Sm–In distance is 3.99 Å.", "Formation energy: −1.309 eV per atom, from bcc Ba (space group Im-3m), rhombohedral Sm (space group R-3m), fcc In (space group Fm-3m, not its usual form) and trigonal Te (space group P3_121).", "Holding 4f in the core can leave false steps in formation energy against La and Lu, which keep it in the valence. We haven't measured them in revPBE+D3. A frozen 4f shell overstates the lanthanides' contraction. In our r²SCAN tests against measured cells, insulators' volumes were typically 2% too large with Pr or Nd and 1 to 2% too small with Dy to Tm, against 0.5% too large with Y, La or Lu. Sm's empty 4f level may really lie below the conduction band, and narrow the gap.", "Magnetism: no moments survive from a start with parallel spins. Sm's 4f moment is left out, since its 4f electrons are held in the core.", "Band gap (revPBE+D3): 0.66 eV, direct, at Γ. Spin–orbit coupling, which is left out, may narrow this gap. In our tests on 257 tellurides, pooled over methods from PBE and r²SCAN to hybrids and G₀W₀, it took 0.2 eV off the gap in the median, and up to 0.6."]}, "run_times": {"this_calculation": ["The learned potential PET-OMat, first guess at the structure, which DFT may not use (18 atoms): 9 s on 4 vCPUs (AMD EPYC).", "Our DFT code, revPBE+D3 single point, 2 runs (18 atoms): 83 s (80 k-points) and 90 s (20 k-points, spin-polarised) on 4 vCPUs (AMD EPYC).", "Our DFT code, revPBE+D3 relaxation, 2 runs (18 atoms): 38 s (81 k-points, 2 steps) and 2.4 min (40 k-points, 9 steps) on 16 vCPUs (AMD EPYC).", "Our DFT code, revPBE+D3 single point with band energies (18 atoms, 40 k-points, bands at 66 k-points): 91 s on 16 vCPUs (Intel Xeon).", "Our DFT code, revPBE+D3 single point with band energies (18 atoms, 40 k-points, bands at 16 k-points): 1.8 min on 4 vCPUs (AMD EPYC).", "s-dftd3, D3 dispersion energies at several volumes (18 atoms): 1 s on 4 vCPUs (AMD EPYC).", "Together these used 91 vCPU-minutes."]}}